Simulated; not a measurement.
{"formula": "La3ZrP5", "space_group": "P6_3/mcm", "property": "electric field gradients and quadrupole couplings", "method": {"name": "r²SCAN", "program": "dft", "known_error": "In our tests on 74 crystals, 83 quadrupole couplings of various elements lay typically 10% from the measured ones, and within 25% four times in five, though small ones can be far off."}, "notes": ["The gradients are for atoms at rest. Vzz is the tensor's principal value of largest size. A coupling is the size of eQVzz/h, for the isotope's tabulated quadrupole moment Q (Stone, IAEA, INDC(NDS)-0833, 2021). A site's number counts its element's sites in the structure's order."], "caution": "Some of these results are doubtful; see the notes after them.", "values": {"sites": {"La": {"Vzz_1e21_V_per_m2": 8.03, "asymmetry": 0.57, "Vzz_axis": "along c", "isotope": "139La", "quadrupole_coupling_size_MHz": 40.0, "highest_NQR_line_MHz": 8.28}, "Zr": {"Vzz_1e21_V_per_m2": -4.0, "asymmetry": 0.0, "isotope": "91Zr", "quadrupole_coupling_size_MHz": 17.0, "highest_NQR_line_MHz": 5.1}, "P1": {"Vzz_1e21_V_per_m2": 12.3, "asymmetry": 0.0}, "P2": {"Vzz_1e21_V_per_m2": 1.71, "asymmetry": 0.18}}}, "structure": {"cell": {"a": 8.824, "c": 6.002}, "sites": [["La", "6g", 0.3848, 0, 0.25], ["Zr", "2b", 0, 0, 0], ["P", "4d", "1/3", "2/3", 0], ["P", "6g", 0.751, 0, 0.25]], "relaxed_in": "r²SCAN", "starting_structure": "a calculated one from the Alexandria database"}, "ground_state": {"method": "r²SCAN", "program": "dft", "energy_above_hull_meV_per_atom": 122, "magnetic_order": "none"}, "notes_on_the_results": {"notes": ["At Zr, P1 and P2, a coarser mesh of k-points may change the gradient by up to a quarter, or by 0.04 × 10²¹ V/m² where it is small."]}, "run_times": {"this_property": ["r²SCAN single point with electric field gradients, 2 runs (18 atoms): 15 s (288 k-points) and 16 s (704 k-points) on 16 vCPUs (Intel Xeon)."]}}